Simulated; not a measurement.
{"film": "amorphous In–Ga–Zn oxide (In:Ga:Zn = 1:3:6)", "defect": "one added H", "method": "Plane-wave PAW DFT in VASP 6.6.1, with the potentials In_d, Ga_d_GW, Zn, O and H, at 450 eV, in a periodic amorphous cell of about 72 metal atoms, made self-consistent at the one k-point (¼, ¼, ¼). Each run begins with a rough one in PBEsol, which in a charged cell gives a BRMIX warning, as it starts from neutral atoms. Every run is a single point at a structure that r²SCAN relaxed in our DFT code, in a cell that a learned potential had quenched. A defect's structure is a minimum from a search about one site. It needn't be the lowest there, nor its charge the stable one. The cell has one defect for about 100 O, and a uniform background cancels any charge. Its O are matched to the perfect film's by the least movement, which also names any vacant site, and a distance from the defect is from the nearest of that site and its H. r²SCAN and LAK are meta-GGAs, and HSE06 is a screened hybrid. A shift is a core electron's binding energy, as XPS sees it, less its element's mean in the perfect cell. An initial-state shift has no hole, and is that of the depth of r²SCAN's 1s level, for the metals too. A shift with the hole comes from the cost in total energy of taking an electron from one atom's O 1s, In 3d, Ga 2p or Zn 2p shell and out of the cell, while the valence electrons relax, without spin, and the atoms and the other core electrons are held. That cost less the 1s level's depth is set against its mean over eight O, or two atoms of that metal, drawn at random from the perfect cell, and the difference is added to the initial-state shift. A defect's cell is aligned with the perfect one on the levels of the half of the atoms that lie furthest from the defect. The atoms described are any hydroxyl's O, the nearest metal to any H on metal and, where electrons are trapped, the nearby metal or pair of metals whose spheres gain most s electrons in r²SCAN. Beside an H, those must also match the metals that hold the electrons in our DFT code. If that leaves no O or no metal, the most changed one is added, which is that within 4 Å whose 1s level the defect moves most, up or down. In, Ga and Zn count as bonded to O within 2.65, 2.35 and 2.5 Å, and to H within 2.45, 2.2 and 2.25, and H to O within 1.3.", "film's_making": "The film is modelled by 8 cubic, periodic and stoichiometric cells of 154 atoms, with no surface and no hydrogen of their own. A learned potential cooled each from a melt, at 10 K/ps from 1,900 to 700 K, at no pressure. r²SCAN relaxed the cells to zero pressure, though a cube keeps a shear stress of about 1 GPa, and aged them: it put a vacancy (neutral, and +2) or a proton at each O, or a hydride beside each metal atom, relaxed, undid that and relaxed again, and kept any form that was over 0.04 eV lower with no O–O or metal–metal bond. A wider search can still find lower ones. A sputtered or ALD film isn't made so, and its structure may differ.", "known_errors": "An initial-state shift can have the wrong sign beside a defect: in our first 450 or so defects, r²SCAN's hole added 0.4 to 1.0 eV at a hydroxyl, and took 0.3 to 1.0 eV from a metal with trapped electrons, 0.2 ± 0.1 from a hydride's metal and 0.1 ± 0.2 from an O beside a vacancy. Beside a charged defect that was alone, with no free carriers, the shifts would be roughly 0.2 eV higher for each positive charge and lower for each negative one, which can be 100% of them, and that isn't added. The few drawn atoms leave the zero of the shifts with a hole unsure by about 0.04 eV, or 8% of a shift of 0.5 eV. In five defects' cells, a cutoff of 600 eV or four k-points moved r²SCAN's shifts by at most 0.01 eV, or 2% of their mean size. Between gases, such shifts were within about 5% of those of PySCF with all electrons, though each metal had only two or three gases. No larger cell was tried, and no second code has repeated a film.", "lab_check": "Against hydroxyls' measured O 1s shifts in eight crystalline hydroxides and oxyhydroxides, r²SCAN's were 14% (0.16 eV) off on average, mostly too small, which passes our bar of 25%. LAK's and HSE06's were 12% off. In amorphous InGaZnO₄, ZnGa₂O₄ and ZnAl₂O₄, seven separations of O 1s from a metal's line, less the same in that metal's own oxide, were 92% (0.23 eV) off in r²SCAN, which misses that bar, though the sources themselves scatter by 0.1 to 0.3 eV. The shifts of metal–metal bonds in GaSe and InSe had the right sign and were 33% too small, but are too few for a test. No shift at a vacancy or a hydride was checked.", "series": "XPS shifts: added H atoms in amorphous In–Ga–Zn oxide (In:Ga:Zn = 1:3:6)", "cell": {"name": "cell 5, site 132", "atoms_with_no_defect": "In7 Ga21 Zn42 O84", "side_Å": 12.36, "film's_density_g/cm³": 5.44}, "charge": "−1", "hydrogen_is": "H on metal", "atoms_within_4_Å_of_the_defect_or_described_below,_by_their_numbers_in_this_cell,_xyz_in_Å": "H 154: 0.00 0.00 0.00; Zn 68: -0.12 -0.05 -1.57; In 3: -0.42 -0.03 2.19; O 96: 1.28 1.16 1.76; O 86: -1.80 -1.33 1.21; Zn 63: 1.16 2.34 0.28; Ga 17: -1.24 -2.36 -0.19; O 152: 2.51 -1.28 0.35; O 77: -0.90 -1.91 -1.99; O 109: -1.39 1.25 -2.30; O 149: -0.80 2.92 0.04; O 114: 1.38 -0.61 -2.73; Ga 9: 2.80 0.22 1.37; O 132: 1.23 2.45 -1.66; O 91: 0.82 -1.70 2.62; Ga 13: 1.62 -2.67 1.28; Zn 67: -2.43 2.25 0.93; O 145: 0.17 -3.42 0.41; Ga 26: -0.71 2.92 -1.89; O 111: -1.54 1.71 2.76; Zn 48: 2.33 1.07 -2.54; Zn 49: 2.84 -1.74 -1.60", "about_this_form": ["This form came from a search for H on metal, which usually isn't the lowest at this charge: in r²SCAN a hydroxyl beside a metal–metal bond is often lower.", "The film doesn't go back once this defect is undone, so its changes include a lasting rearrangement."], "atoms": [{"line": "O 1s of atom 114", "is": "the most changed O within 4 Å", "neighbours_(and_how_many_O_each_metal_has)": "Zn at 1.93 Å (4 O), Zn at 1.95 Å (4 O), Zn at 1.98 Å (3 O), Zn at 2.17 Å (5 O)", "from_the_defect_Å": 3.12, "in_the_perfect_film": "Zn at 1.95 Å (4 O), Zn at 1.97 Å (4 O), Zn at 1.98 Å (4 O), Zn at 2.09 Å (5 O)", "moved_from_there_Å": 0.21, "initial-state_shift_in_r²SCAN_eV": -0.04, "of_which_the_change_from_the_perfect_film_eV": -0.31, "shift_with_the_hole_eV": {"r²SCAN": -0.14, "LAK": -0.16, "HSE06": -0.17}}, {"line": "Zn 2p of atom 68", "is": "the nearest metal to an H on metal", "neighbours": "O at 1.96, 1.98 and 2.05 Å; H at 1.58 Å; nearest metal Zn at 2.87 Å", "from_the_defect_Å": 1.58, "in_the_perfect_film": "O at 1.92, 1.96, 1.97 and 2.16 Å; nearest metal Ga at 2.73 Å", "moved_from_there_Å": 0.17, "initial-state_shift_in_r²SCAN_eV": 0.47, "of_which_the_change_from_the_perfect_film_eV": 0.15, "shift_with_the_hole_eV": {"r²SCAN": 0.05, "LAK": 0.05, "HSE06": 0.0}}], "other_atoms_within_4_Å": {"columns": "the atom (and its neighbours), its distance from the defect in Å, its initial-state shift in r²SCAN, and the change in that from the perfect film, in eV", "rows": ["In 3 (5 O and 1 H, was 5 O) 2.23 0.06 0.10", "O 96 (InGaZn) 2.47 -0.20 -0.05", "O 86 (InGaZn) 2.54 -0.15 -0.10", "Zn 63 (4 O) 2.63 0.01 0.06", "Ga 17 (4 O) 2.67 -0.03 0.06", "O 152 (Ga2Zn) 2.84 0.09 -0.09", "O 77 (Ga2Zn2) 2.90 0.55 0.06", "O 109 (GaZn3) 2.96 -0.26 -0.04", "O 149 (GaZn3) 3.03 -0.10 0.01", "Ga 9 (4 O) 3.12 0.29 0.01", "O 132 (InGaZn2) 3.20 0.21 0.00", "O 91 (InGaZn2) 3.23 -0.29 -0.19", "Ga 13 (4 O) 3.38 -0.29 -0.07", "Zn 67 (5 O) 3.44 -0.12 -0.02", "O 145 (Ga2Zn) 3.45 -0.20 -0.03", "Ga 26 (5 O) 3.55 -0.04 0.03", "O 111 (In2Zn2) 3.59 -0.18 -0.10", "Zn 48 (4 O) 3.61 0.14 -0.02", "Zn 49 (5 O) 3.70 0.17 0.00"]}, "initial-state_shifts_in_r²SCAN_of_the_cell's_84_O": {"mean_change_from_the_perfect_film_of_the_11_within_4_Å_eV": -0.08, "greatest_eV": {"here": 1.12, "at_the_same_sites_in_the_perfect_film": 1.12}, "number_over_+0.8_eV": {"here": 2, "at_the_same_sites_in_the_perfect_film": 2}}, "rough_addition_to_the_shifts_beside_the_defect_if_it_were_alone,_with_no_background_or_free_carriers,_as_a_point_charge_in_the_film's_calculated_static_permittivity_eV": -0.23, "mean_seconds_for_one_hole_on_16_vCPUs,_with_the_last_two_starting_from_r²SCAN's_orbitals": {"the start in PBEsol": 170, "r²SCAN": 230, "LAK": 252, "HSE06": 2148}, "run_times": ["r²SCAN ground state, with core levels and field gradients, in VASP, 2 runs (154 to 155 atoms): 435 to 549 s each on 16 vCPUs (AMD EPYC).", "single points with a core hole in r²SCAN, then LAK, then HSE06, in VASP, 2 runs (155 atoms): 2,312 to 3,291 s each on 16 vCPUs (Intel Xeon).", "LAK ground state, with core levels and field gradients, in VASP (155 atoms): 689 s on 16 vCPUs (AMD EPYC).", "HSE06 ground state, with core levels and field gradients, in VASP (155 atoms): 2,034 s on 16 vCPUs (AMD EPYC)."]}